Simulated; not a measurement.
{"formula": "LaPd2Sn", "space_group": "P6_3/mmc", "property": "relaxed structure and formation energy", "method": {"name": "r²SCAN", "program": "dft", "known_error": "On alloys and other crystals with few anions or none in our tests, it missed measured formation enthalpies by 0.05 eV per atom and volumes by 1.5% on average. Its competing phases and elements may have used any of our builds. Put on one zero, their energies agreed within 0.13 meV per atom in nine of ten, but about one magnetic run in fifty ended in another state."}, "notes": ["A learned potential took the relaxation's first steps, and DFT finished it. No distortion of lower symmetry was looked for, except any that an order of spins or orbitals brings, so the crystal may be unstable against one.", "The values with spin–orbit coupling rest on a further run, with no atom moved. All the others leave it out.", "The hull is built from a list of measured and predicted phases of these elements, in the same method. Most of those were relaxed by a learned potential and then loosely by DFT, which in a few left the potential's cell as it was.", "In our tests the cohesive energies of 22 transition metals missed by 0.4 eV per atom on average, and a compound carries its elements' errors in proportion.", "The states at the Fermi level are averaged over about 0.1 eV.", "The formation energy is relative to double hcp La, fcc Pd (ferromagnetic in r²SCAN, unlike the real metal; the moments lower that metal by about 10 meV per Pd atom) and grey Sn.", "r²SCAN puts grey tin, the reference for Sn, about 0.1 eV per atom too far below white tin, the metal (against the real difference in Mehl et al., arXiv:2010.07168). So a metal's formation energy can be about 0.1 eV too high for each Sn atom, as our fit to measured intermetallics also finds, with a wide scatter. That changes its energy above the hull only where elemental Sn is a competing phase."], "values": {"formation_energy_eV_per_atom": -0.872, "energy_above_hull_meV_per_atom": 28, "cohesive_energy_eV_per_atom": 4.72, "band_gap_eV": 0.0, "states_at_fermi_level_per_eV_per_atom": 0.6, "unenhanced_sommerfeld_coefficient_mJ_per_K2_per_mol_of_atoms": 1.41, "density_g_per_cm3": 8.78, "volume_Å3_per_atom": 22.24, "magnetic_order": "none", "formation_energy_with_spin_orbit_eV_per_atom": -0.869, "band_gap_with_spin_orbit_eV": 0.0, "states_at_fermi_level_with_spin_orbit_per_eV_per_atom": 0.61, "dimensions_of_bonding": 3, "is_polar": false, "nearest_neighbours_Å": {"Pd–Sn": 2.77, "La–Pd": 3.05}, "neighbours": {"La": "8 Pd (2 at 3.05 and 6 at 3.18 Å) and 6 Sn at 3.58 Å", "Pd": "3 Sn at 2.77 Å, 4 Pd (3 at 3.01 and 1 at 3.40 Å) and 4 La (1 at 3.05 and 3 at 3.18 Å)", "Sn": "6 Pd at 2.77 Å and 6 La at 3.58 Å [distorted icosahedron]"}, "lowest_mixture_of_other_formulas": [{"formula": "La4Pd12Sn", "space_group": "Im-3m", "share_of_atoms": 0.386, "formation_energy_eV_per_atom": -0.85, "structure_is_from": "Alexandria"}, {"formula": "LaPd2Sn2", "space_group": "P4/nmm", "share_of_atoms": 0.341, "formation_energy_eV_per_atom": -0.861, "structure_is_by_analogy": true}, {"formula": "LaPdSn", "space_group": "P-62m", "share_of_atoms": 0.273, "formation_energy_eV_per_atom": -0.985, "structure_is_from": "the Materials Project"}], "energy_above_that_mixture_meV_per_atom": 19}, "structure": {"cell": {"a": 4.65, "c": 9.502}, "sites": [["La", "2c", "1/3", "2/3", 0.25], ["Pd", "4f", "1/3", "2/3", 0.5712], ["Sn", "2a", 0, 0, 0]], "relaxed_in": "r²SCAN", "before_relaxation": {"source": "a calculated one from the Alexandria database", "space_group": "P6_3/mmc", "cell": {"a": 4.696, "c": 9.358}, "sites": [["La", "2c", "1/3", "2/3", 0.25], ["Pd", "4f", "1/3", "2/3", 0.5778], ["Sn", "2a", 0, 0, 0]]}}, "notes_on_the_results": {"notes": ["The crystal lies 28 meV per atom above another structure of this formula, one from Alexandria in space group Pnma. That structure has a formation energy of −0.900 eV per atom and 22.2 Å³ per atom, and is listed with 16 atoms in its primitive cell. On its own mesh of k-points, that structure's gap is zero in r²SCAN.", "No lower state came from starting with parallel or opposed spins."]}, "run_times": {"relaxation_and_ground_state": ["The learned potential PET-MAD, first guess at the structure, which DFT may not use (8 atoms): 16 s on 4 vCPUs (AMD EPYC).", "r²SCAN single point, 9 runs (8 atoms): from 5 s (256 k-points, light settings) to 19 s (256 k-points, spin-polarised, light settings) on 4 vCPUs (AMD EPYC), summing to 1.8 min.", "r²SCAN single point, 2 runs (16 atoms, 128 k-points, spin-polarised, light settings): 11 to 13 s each on 16 vCPUs (AMD EPYC).", "r²SCAN relaxation (8 atoms, 256 k-points, 6 steps): 18 s on 4 vCPUs (AMD EPYC).", "r²SCAN single point with band energies (8 atoms, 324 k-points, bands at 114 k-points): 13 s on 4 vCPUs (AMD EPYC).", "r²SCAN single point with density of states (8 atoms, 147 k-points, 1,176-point k-mesh for the density of states): 8 s on 4 vCPUs (AMD EPYC).", "r²SCAN+SOC single point with density of states (8 atoms, 147 k-points, 1,176-point k-mesh for the density of states): 18 s on 16 vCPUs (AMD EPYC).", "Together these used 22 vCPU-minutes."]}}